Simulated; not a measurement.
{"formula": "KBrO3", "space_group": "R3m", "property": "elastic stiffness", "method": {"name": "r²SCAN, from the stresses under strains of about 1% with the atoms relaxed, at 0 K", "program": "dft", "known_error": "In our tests of r²SCAN on semiconductors and insulators without moments, the bulk modulus was typically 6% from the measured one (167 crystals), and the shear modulus 4%, mostly too high (57)."}, "notes": ["The constants are the independent ones, in Voigt's notation, with x along a and y in the plane of a and b.", "The first three moduli are a polycrystal's, as Hill's means of Reuss's and Voigt's bounds, and they give the sound speeds and the Debye temperature. The hydrostatic bulk modulus is a single crystal's, in the limit of zero pressure. The minimum conductivity is Cahill's estimate of what vibrations alone would carry in the same solid fully disordered, at high temperature, and isn't the crystal's.", "An elastically stable crystal can still have unstable vibrations.", "The remaining notes are on the crystal's structure and ground state.", "The gap in r²SCAN is typically 20 to 30% too narrow, by our tests."], "structure": {"cell": {"a": 5.955, "c": 8.268}, "sites": [["K", "3a", 0, 0, 0], ["Br", "3a", 0, 0, 0.4918], ["O", "9b", 0.1468, 0.8532, 0.4081]], "relaxed_in": "r²SCAN", "starting_structure": "a measured one from the Crystallography Open Database"}, "values": {"bulk_modulus_GPa": 22.4, "shear_modulus_GPa": 14.7, "young_modulus_GPa": 36.2, "poisson_ratio": 0.23, "elastically_stable": true, "elastic_constants_GPa": {"C11": 49.4, "C12": 14.7, "C13": 15.6, "C33": 23.8, "C44": 17.9, "C14": 0.2}, "density_g_per_cm3": 3.28, "hydrostatic_bulk_modulus_GPa": 21.0, "bulk_modulus_bounds_GPa": [21.0, 23.8], "shear_modulus_bounds_GPa": [13.7, 15.8], "universal_anisotropy_index": 0.89, "bulk_over_shear_modulus": 1.52, "young_moduli_along_x_y_z_GPa": [38.7, 38.7, 16.2], "linear_compressibilities_along_x_y_z_per_TPa": [7.89, 7.89, 31.7], "longitudinal_sound_speed_km_per_s": 3.58, "transverse_sound_speed_km_per_s": 2.12, "mean_sound_speed_km_per_s": 2.35, "debye_temperature_K": 272, "minimum_lattice_thermal_conductivity_W_per_m_K": 0.66}, "measured": ["The measured bulk modulus is 18.8 ± 0.9 GPa, by high-pressure x-ray diffraction (Santamaria-Perez et al., Acta Crystallographica Section B: Structural Science, Crystal Engineering and Materials, 2015).", "A bulk modulus that is fitted to volumes under pressure depends on how fast the fit lets it rise with pressure, and can be off by several per cent. At room temperature it also tends to lie below its value at 0 K.", "Measured: density 3.27 g/cm³ (hexagonal, 298 K).", "Measured: density 3.27 g/cm³.", "Measured: density 3.25 g/cm³."], "ground_state": {"method": "r²SCAN", "program": "dft", "energy_above_hull_meV_per_atom": 145, "magnetic_order": "none"}, "run_times": {"this_property": ["r²SCAN relaxation in a fixed cell for the elastic constants, 5 runs (5 atoms, 256 k-points): from 8 s (1 step) to 23 s (5 steps) on 4 vCPUs (AMD EPYC), summing to 92 s."]}}